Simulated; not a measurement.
{"formula": "Ni4Rh3Ir", "space_group": "C2/m", "property": "plasma frequency and Fermi velocity", "method": {"name": "r²SCAN", "program": "The DFT code and BoltzTraP2 26.3.1", "known_error": "In our tests on 28 metals, its plasma frequencies missed the measured ones by 13% in the median and were mostly too high, most of all in the magnets Fe and FeSn, at 1.7 and 2.6 times the measured."}, "notes": ["The sums over the Fermi surface are at 300 K, without spin–orbit coupling. The plasma frequency is Drude's, unscreened. All electrons are taken to have one mean free path λ, which isn't calculated. Correlations that make electrons heavier are left out.", "These are the figures of the magnetic order that is given, and can change much with that order.", "The remaining notes are on the crystal's structure and ground state.", "The magnetic orders were compared without spin–orbit coupling, which is strong on Rh and Ir, and can change which is lowest.", "r²SCAN can give a metal moments that are too large, or that the real one lacks, and can choose the wrong order."], "caution": "Some of these results are doubtful; see the notes after them.", "structure": {"cell": {"a": 8.173, "b": 3.708, "c": 7.405, "beta": 116.95}, "sites": [["Ni", "4i", 0.2497, 0, 0.3758], ["Ni", "4i", 0.2503, 0, 0.8744], ["Rh", "2a", 0, 0, 0], ["Rh", "4i", 0.4977, 0, 0.2493], ["Ir", "2c", 0, 0, 0.5]], "relaxed_in": "r²SCAN", "starting_structure": "a calculated one from the Alexandria database"}, "values": {"plasma_frequency_eV": 6.23, "rms_fermi_velocity_1e5_m_per_s": 4.1, "resistivity_times_mean_free_path_1e-16_ohm_m2": 6.04, "lowest_plasma_frequency_eV": 5.83, "highest_plasma_frequency_eV": 6.52, "resistivity_times_mean_free_path_along_best_axis_1e-16_ohm_m2": 5.62, "resistivity_times_mean_free_path_along_worst_axis_1e-16_ohm_m2": 6.77, "spin_polarisation_of_current_percent": 2}, "ground_state": {"method": "r²SCAN", "program": "dft", "energy_above_hull_meV_per_atom": 62, "magnetic_order": "ferromagnetic", "kind_of_order_is_decided_in_this_method": false}, "notes_on_the_results": {"notes": ["The plasma frequency is 6.52 eV along b, 6.33 at 2° from c and 5.83 at 2° from the normal to the bc plane, with a root mean square of 6.23.", "The resistivity times λ is 5.62 × 10⁻¹⁶ Ω m² along b, 5.84 along c and 6.77 normal to the bc plane, with a harmonic mean of 6.04.", "The mean plasma frequency is 4.45 eV for the majority spin and 4.37 eV for the minority spin, which add in squares. In these sums the two spins have 0.33 and 0.77 states per eV and atom, with root-mean-square velocities of 5.35 and 3.43 × 10⁵ m/s. With one relaxation time, the current's spin polarisation is 2%, in favour of the majority spin.", "These figures aren't quite converged: between the two densest k-meshes that were used, the lowest, the middle and the highest plasma frequency differ by 0.20, 0.20 and 0.23 eV, and their root mean square by 3%.", "A check of the slopes at some points suggests that the interpolation makes the plasma frequency about 6% too low.", "The remaining notes are on the crystal's structure and ground state.", "The magnetic order is undecided, since the lowest states are too close to rank with confidence."]}, "run_times": {"this_property": ["r²SCAN single point with band energies, 49 runs (8 atoms, 980 k-points, spin-polarised): from 19 s (bands at 456 k-points) to 48 s (bands at 320 k-points) on 16 vCPUs, summing to 26 min.", "BoltzTraP2, band interpolation and Boltzmann transport, 3 runs (8 atoms): from 17 s (17 bands, 224 irreducible k-points) to 37 s (19 bands, 1,675 irreducible k-points) on 4 vCPUs (Intel Xeon), summing to 78 s.", "BoltzTraP2, band interpolation and Boltzmann transport, 2 runs (8 atoms, 20 bands): 72 s (4,437 irreducible k-points) and 10 min (12,751 irreducible k-points) on 32 vCPUs.", "Together these used 13 vCPU-hours."]}}